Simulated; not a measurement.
{"formula": "Cs6AuCl5", "space_group": "C2/m", "property": "orbital make-up of the electronic states", "method": {"name": "r²SCAN+rVV10, with Löwdin's projections of the states", "program": "our DFT code", "known_error": "In our tests on 61 crystals, our DFT code and VASP agreed within 0.05 eV on a centre and 1 point on a share nine times in ten, but another choice of orbitals often changes a share by 10 to 60% of itself, and typically moves a centre by 0.1 eV, or by 0.3 for an early metal's d and 0.7 for a metal's p."}, "notes": ["Our DFT code projects the states on free atoms' orbitals, made orthogonal by Löwdin's method, and our own script averages over energy, so counts and shares are approximate.", "A shell's centre is the mean energy of the middle 80% of its filled states, over all its element's atoms, and its marks are the means around their 10% and 90% points. Its count includes its share of the bonds, so a formally empty shell has one too.", "Energies are from the valence-band top, and states are counted down to −12 eV, or −17 for Cs 5p and Cl 3p. A shell may have gaps between its marks, so its centre is a mean and needn't be a level. Weight in a distant band can pull a mark far out, and the centre too.", "The shares of the highest filled and the lowest empty state are means over any states that are degenerate with them. Those within 0.3 eV can differ, since a flatter band nearby can outweigh that state.", "The empty d shell of Cs isn't projected on, so the other atoms' shares take in part of that weight.", "These states are calculated without spin–orbit coupling, which would split Au 5d and Cs 5p.", "The remaining notes are on the crystal's structure and ground state.", "In our tests on compounds of Rh, Ir, Pd, Pt or Au with oxygen or a halogen, the gap in r²SCAN+rVV10 was typically 30 to 50% narrower than HSE06's, which may itself be too wide.", "With spin–orbit coupling a gap in r²SCAN+rVV10 is usually too narrow, so it needn't be nearer the real one than the gap without."], "caution": "Some of these results are doubtful; see the notes after them.", "structure": {"cell": {"a": 8.523, "b": 14.762, "c": 8.52, "beta": 109.49}, "sites": [["Cs", "4i", 0.2559, 0, 0.7472], ["Cs", "8j", 0.2453, 0.33, 0.7464], ["Au", "2a", 0, 0, 0], ["Cl", "2d", 0, 0.5, 0.5], ["Cl", "4g", 0, 0.3327, 0], ["Cl", "4h", 0, 0.1643, 0.5]], "relaxed_in": "r²SCAN+rVV10", "starting_structure": "a calculated one from the Alexandria database"}, "values": {"filled_shells": {"Cs 5p": {"electrons_per_atom": 6.0, "centre_eV": -7.14, "lower_mark_eV": -7.3, "upper_mark_eV": -7.0}, "Au 5d": {"electrons_per_atom": 10.0, "centre_eV": -1.02, "lower_mark_eV": -1.1, "upper_mark_eV": -1.0}, "Cl 3p": {"electrons_per_atom": 5.8, "centre_eV": -1.57, "lower_mark_eV": -1.8, "upper_mark_eV": -1.4}}, "shares_within_0.3_eV_of_the_valence_band_top_percent": {"Cl 3p": 5, "the rest": 95}, "shares_within_0.3_eV_of_the_conduction_band_bottom_percent": {"Cl 3p": 2, "the rest": 98}, "shares_of_the_highest_filled_state_percent": {"Cl 3p": 6, "the rest": 94}, "shares_of_the_lowest_empty_state_percent": {"Cl 3p": 2, "the rest": 98}}, "ground_state": {"method": "r²SCAN+rVV10", "program": "our DFT code", "energy_above_hull_meV_per_atom": 53, "magnetic_order": "none"}, "notes_on_the_results": {"notes": ["The highest energy at which Cs 5p holds most of the states is −6.97 eV, and the next band begins 5.00 eV above that.", "The rest of the states lies in shells that aren't named, such as most elements' outer s, or in no orbital, as between the atoms. At the valence-band top and conduction-band bottom it is so large that the named shells are a poor description. Most metals' empty p shells aren't projected on, so their neighbours' counts and shares take in part of that weight."]}, "run_times": {"this_property": ["Our DFT code, r²SCAN+rVV10 single point with density of states (12 atoms, 48 k-points, 448-point k-mesh for the density of states): 55 s on 16 vCPUs (Intel Xeon)."]}}